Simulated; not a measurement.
{"formula": "Hg3AsS4Cl", "space_group": "P6_3mc", "property": "the gap and the moments in HISS, a hybrid with two range separations", "method": {"name": "a middle-range hybrid, starting from the crystal as relaxed in r²SCAN", "program": "dft", "run_in": "HISS", "in_general": "HISS has exact exchange only at middle range (Lucero et al., 2012). Spin–orbit coupling and zero-point motion are left out. Allowing for those, in our tests it usually beat HSE06 in main-group semiconductors above 1.5 eV (tetrahedral ones mostly within 0.3), copper and silver halides, and wide-gap ionic crystals, though there it stays too narrow. Narrower gaps were too wide, and transition-metal oxides' by up to 3 eV. The DFT code gives the levels and the moments, and our own scripts find the band edges among them.", "caveats": ["The authors of HISS fitted its three parameters partly to the band gaps of a small set of solids, and this crystal may have been among them."]}, "notes": ["The DFT code calculated the crystal as relaxed in r²SCAN, with no atom moved, in HISS, which has exact exchange only at middle range, on PBE: at most 36%, where two electrons are 0.8 Å apart, and none where they meet or are far apart."], "structure": {"cell": {"a": 7.511, "c": 9.263}, "sites": [["Hg", "6c", 0.4967, 0.5033, 0], ["As", "2a", 0, 0, 0.0166], ["S", "2b", "1/3", "2/3", 0.1349], ["S", "6c", 0.1487, 0.8513, 0.3853], ["Cl", "2b", "1/3", "2/3", 0.7115]], "relaxed_in": "r²SCAN", "starting_structure": "a measured one from the Crystallography Open Database"}, "values": {"band_gap_by_HISS_in_eV": 2.73, "excess_of_the_least_direct_gap_over_the_band_gap_by_HISS_in_eV": 0.4}, "notes_on_the_results": {"notes": ["Band gap (HISS): 2.73 eV, indirect, from K to a point near k = (0, 0, 0.2). The least direct gap is 3.14 eV, at a point near k = (0.03, 0.03, 0). r²SCAN's own gap is 1.75 eV, and its least direct gap is 2.13 eV. Here k is in the reciprocal axes of the conventional cell."]}, "run_times": {"this_calculation": ["HISS single point with band energies (18 atoms, 3×3×3 k-mesh, bands at 5 k-points): 2.6 min on 16 vCPUs (AMD EPYC)."]}}